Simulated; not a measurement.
{"formula": "Ag2WO4", "space_group": "Pnnm", "property": "the band gap as a Kohn–Sham gap plus an explicit derivative discontinuity", "method": {"name": "the GLLB-SC potential, starting from the crystal as relaxed in r²SCAN", "program": "GPAW 26.7.0", "run_in": "GLLB-SC", "in_general": "Kuisma and colleagues' potential (2010) models exact exchange, and jumps when an electron is added. It runs self-consistently on the ground state's structure, in any antiferromagnetic order, without spin–orbit coupling. Against measured gaps (Tran and Blaha's list, 2017), at measured cells, ours err by 0.35 eV without bias for 29 common s–p semiconductors. They average 0.8 eV too high for 19 wide-gap insulators, and 0.9 too low for four copper(I) compounds. GPAW gives the levels and the discontinuity, and our own scripts find the band edges. Any check in JDFTx uses pseudopotentials from an atomic solver of our own, since it can't read GPAW's files."}, "structure": {"cell": {"a": 6.169, "b": 10.136, "c": 12.125}, "sites": [["Ag", "2a", 0, 0, 0], ["Ag", "2c", 0, 0.5, 0], ["Ag", "4e", 0, 0, 0.2818], ["Ag", "8h", 0.0117, 0.2456, 0.1491], ["W", "4f", 0, 0.5, 0.3558], ["W", "4g", 0.4858, 0.7262, 0], ["O", "4g", 0.2961, 0.3896, 0], ["O", "4g", 0.3391, 0.916, 0], ["O", "8h", 0.1655, 0.6535, 0.3896], ["O", "8h", 0.1823, 0.1748, 0.3867], ["O", "8h", 0.1857, 0.4228, 0.2637]], "relaxed_in": "r²SCAN", "starting_structure": "a calculated one from the Materials Project"}, "values": {"band_gap_in_GLLB-SC_in_eV": 2.95, "excess_of_the_least_direct_gap_over_the_band_gap_in_GLLB-SC_in_eV": 0}, "notes_on_the_results": {"notes": ["Band gap in GLLB-SC, by GPAW, on the structure that r²SCAN gave: 2.95 eV, direct, at a point near k = (0, 0.24, 0). Here k is in the reciprocal axes of the conventional cell.", "The Kohn–Sham levels lie 2.07 eV apart, and the derivative discontinuity raises the empty ones by 0.88 eV.", "Band gap in r²SCAN itself, by our DFT code in the ground state: 1.87 eV, indirect, from a point near k = (0, 0.26, 0) to the zone-boundary point k = (0, 0.5, 0)."]}, "run_times": {"this_calculation": ["GPAW, GLLB-SC ground state and band-edge search (56 atoms, 12 k-points): 3.5 h on 16 vCPUs (AMD EPYC)."]}}